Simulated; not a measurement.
{"formula": "BeCdSi2As4", "space_group": "I-4", "property": "elastic stiffness", "method": {"name": "r²SCAN, from the stresses under strains of about 1% with the atoms relaxed, at 0 K", "program": "dft", "known_error": "In our tests of r²SCAN on semiconductors and insulators without moments, the bulk modulus was typically 6% from the measured one (167 crystals), and the shear modulus 4%, mostly too high (57)."}, "notes": ["The constants are the independent ones, in Voigt's notation, with x along a and y in the plane of a and b.", "The first three moduli are a polycrystal's, as Hill's means of Reuss's and Voigt's bounds, and they give the sound speeds and the Debye temperature. The hydrostatic bulk modulus is a single crystal's, in the limit of zero pressure. The minimum conductivity is Cahill's estimate of what vibrations alone would carry in the same solid fully disordered, at high temperature, and isn't the crystal's.", "An elastically stable crystal can still have unstable vibrations.", "The remaining notes are on the crystal's structure and ground state.", "The gap in r²SCAN is typically 20 to 30% too narrow, by our tests."], "values": {"bulk_modulus_GPa": 74.9, "shear_modulus_GPa": 46.0, "young_modulus_GPa": 115, "poisson_ratio": 0.24, "elastically_stable": true, "elastic_constants_GPa": {"C11": 119, "C12": 50.9, "C13": 54.3, "C33": 118, "C44": 58.8, "C66": 56.6, "C16": 0.9}, "density_g_per_cm3": 4.64, "hydrostatic_bulk_modulus_GPa": 74.9, "bulk_modulus_bounds_GPa": [74.9, 74.9], "shear_modulus_bounds_GPa": [44.2, 47.9], "universal_anisotropy_index": 0.42, "bulk_over_shear_modulus": 1.63, "young_moduli_along_x_y_z_GPa": [86.5, 86.5, 83.1], "linear_compressibilities_along_x_y_z_per_TPa": [4.51, 4.51, 4.33], "longitudinal_sound_speed_km_per_s": 5.42, "transverse_sound_speed_km_per_s": 3.15, "mean_sound_speed_km_per_s": 3.5, "debye_temperature_K": 375, "minimum_lattice_thermal_conductivity_W_per_m_K": 0.85}, "structure": {"cell": {"a": 5.594, "c": 10.926}, "sites": [["Be", "2a", 0, 0, 0], ["Cd", "2c", 0, 0.5, 0.25], ["Si", "2b", 0, 0, 0.5], ["Si", "2d", 0, 0.5, 0.75], ["As", "8g", 0.2263, 0.262, 0.8851]], "relaxed_in": "r²SCAN", "starting_structure": "a calculated one from the Open Quantum Materials Database"}, "ground_state": {"method": "r²SCAN", "program": "dft", "energy_above_hull_meV_per_atom": 44, "magnetic_order": "none"}, "run_times": {"this_property": ["r²SCAN relaxation in a fixed cell for the elastic constants, 4 runs (8 atoms, 128 k-points): from 12 s (4 steps) to 29 s (5 steps) on 16 vCPUs (AMD EPYC), summing to 84 s.", "r²SCAN relaxation in a fixed cell for the elastic constants (8 atoms, 128 k-points, 3 steps): 16 s on 4 vCPUs (AMD EPYC).", "Together these used 23 vCPU-minutes."]}}